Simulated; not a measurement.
{"series": "The hop of an interstitial Ag in crystals with a gap, at the charge +1", "what_changes": "the host", "about": "These values are gathered from the members' own records, and the series may have further members that aren't given here. A pair of members is compared in the methods that have both. The methods disagree on it if two put it in opposite orders, each by more than any stated margin, and it's otherwise too close to tell if one is within that margin. Signs are counted likewise. A percentage is null where the mean size is within the margin. Agreement between methods doesn't show that they're right.", "quantities": [{"quantity": "the migration volume, in Å³", "methods_and_checks": ["Plane-wave PAW DFT, from supercells' stresses, with each method on its own lattice. This kind missed its check against measurements. The main methods missed five measured migration volumes, all small, by 93% of their mean size on average. Only one was in a host with a gap, germanium, where r²SCAN has the right sign but over twice the size. No saddle's anisotropy was checked. A migration volume can depend on the supercell's size, mostly in oxides and Ge. In r²SCAN a larger supercell changed 13 of 77 migration volumes by over 10% and 0.5 Å³, with a median of 19% among those. Ten of them were among the 32 in oxides, and two among the five in Ge."], "members": [{"member": "3C-SiC", "r²SCAN": 0.9, "HSE06": 0.8}, {"member": "4H-SiC"}, {"member": "In0.5Ga0.5As ordered in (001) planes"}, {"member": "SiGe ordered as zinc blende"}, {"member": "anatase TiO2"}, {"member": "bixbyite In2O3", "r²SCAN": 4.1}, {"member": "bixbyite Sc2O3"}, {"member": "bixbyite Y2O3"}, {"member": "crystalline InGaZnO4 with Ga and Zn ordered", "note": "The stress and the energies under pressure disagree on this volume."}, {"member": "diamond", "note": "In its lowest form the added Ag has taken a site of C, and the lattice nearby has made room for the C that it ousted.", "HSE06": -0.5}, {"member": "fluorite-type CaF2", "r²SCAN": 11.0, "HSE06": 12.7, "PBEsol": 11.6}, {"member": "germanium"}, {"member": "hexagonal La2O3"}, {"member": "monoclinic HfO2", "note": "The atom that moves most is Hf."}, {"member": "monoclinic ZrO2", "note": "The atom that moves most is Zr."}, {"member": "orthorhombic Si2N2O"}, {"member": "polar Hf0.5Zr0.5O2 with its cations ordered"}, {"member": "polar orthorhombic HfO2"}, {"member": "quartz-type GeO2"}, {"member": "rhombohedral LaAlO3"}, {"member": "rock-salt MgO", "r²SCAN": 0.0, "PBEsol": 0.0}, {"member": "rutile GeO2"}, {"member": "rutile SnO2"}, {"member": "silicon", "r²SCAN": 3.7}, {"member": "wurtzite AlN", "r²SCAN": 2.4, "HSE06": 2.4, "PBEsol": 2.4}, {"member": "wurtzite GaN", "note": "The atom that moves most is Ga."}, {"member": "wurtzite ZnO"}, {"member": "zinc-blende AlAs", "r²SCAN": 4.4, "HSE06": 4.4, "PBEsol": 4.4}, {"member": "zinc-blende BN", "note": "In its lowest form the added Ag has taken a site of B, and the atom between the sites is the B that it ousted.", "r²SCAN": 2.3, "HSE06": 2.3}, {"member": "zinc-blende CdTe"}, {"member": "zinc-blende GaAs", "HSE06": 4.1}, {"member": "zinc-blende GaP"}, {"member": "zinc-blende ZnS", "r²SCAN": 3.9, "HSE06": 4.6}, {"member": "zinc-blende ZnSe", "r²SCAN": 4.4, "PBEsol": 4.4}, {"member": "α-Al2O3", "note": "The atom that moves most is Al. In its lowest form the added Ag has taken a site of Al, and the atom between the sites is the Al that it ousted."}, {"member": "β-Ga2O3"}, {"member": "β-Si3N4"}]}]}